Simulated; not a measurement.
{"material": "amorphous Al₀.₇Ga₀.₃O₁.₅ on Si", "family": "amorphous insulators on silicon, germanium and other cubic channels", "design": {"channel": "Si", "host": "Al", "guest": "Ga", "share": 0.3, "nitrogen": 0}, "what": "one periodic stack of amorphous Al₀.₇Ga₀.₃O₁.₅ and Si(001), with two interfaces", "formula": "Al38Ga16O97Si88", "method": "A stack is periodic, with two abrupt interfaces on Si(001), and has no native oxide, interlayer, hydrogen or fixed charge. The insulator has just enough extra anions to take the electrons of the faces' cut bonds. The insulator was melted and quenched between the faces by the learned potential PET-MAD, with every mass set to 25 u, under restraints that keep the channel whole, its back bonds free of anions, the anions apart and the film unpolarised. Then r²SCAN relaxed it for up to about eight steps at one k-point, with the channel's inner planes held, and lined up the two sides by the potentials at their atoms. The insulator's edges are medians over 6 cells of the glass alone, which PET-MAD quenched and r²SCAN relaxed. They are from PBE0 with 1/ε∞ of exact exchange, in one snapshot of PET-MAD's zero-point and 300 K vibrations. The channel's edges are HSE06's at r²SCAN's lattice, with the valence edge raised as spin–orbit coupling raises r²SCAN's. The code is our DFT code, but for the channel's lattice and spin–orbit shift and the glass's ε∞, which are VASP's.", "check_against_measurements": {"summary": "This method failed its check, against internal photoemission from one group on 12 channels and photoemission from seven groups on silicon. Between channels, a change in the insulator's conduction edge over the channel's valence edge was 0.68 eV off (root mean square), where 0.5 was allowed and predicting no change gives 0.70. A change of insulator was 0.69 eV off for electrons, against 0.64, and 0.87 for holes, against 0.92. Without silica, both were about twice as far off as predicting no change. Against internal photoemission, the conduction edges of insulators other than silica lay 0.5 eV too low on silicon, on average, and 0.5 eV too high on germanium. Barriers for holes were 0.7 eV too high on average, and Al₂O₃'s and HfO₂'s on silicon 0.9 to 2.3 eV too high. Nine of the alloy channels weren't compared, SiGe among them. The channel's gap, which the barrier for electrons subtracts, is unchecked, as are the density, the permittivity and the bonds.", "properties": {}}, "caveats": ["The potential feels no long-range field, and it sets where the ions near the interface end up, and so the interface's dipole. Melting eight pairs again in r²SCAN moved their mean barriers by up to 0.7 eV, and the standard errors leave that out.", "A stack has a gap if r²SCAN gives it over 0.3 eV at its one k-point. The others are averaged in, and the mean is unsound if they are the majority.", "By our own rule, a cell is partly crystallised if its cations' strongest Bragg peak is over half a perfect crystal's. Glassy ones have 0.15 to 0.4 of it, and some lie between.", "The hybrid's gaps of these glasses can miss those of real films by about 2 eV either way. Silica's is 9.9 eV against a measured 8.9 (Afanas'ev and Stesmans, 2000)."], "why_null": "On silicon, melts by this potential put the conduction edges of Al₂O₃, AlN and ZrO₂ 0.9 to 1.7 eV below those from internal photoemission, so such melts' barriers are left null where the cations are mostly Al or mostly Zr.", "against_photoemission": "This very pair wasn't compared. In the check's Al₂O₃ on Si, the insulator's conduction edge over the channel's valence edge is 1.37 eV below the median of 4 series of measurements (whose values span 0.6 eV), and the barrier for holes is 1.87 eV above the median of 6 series of measurements (whose values span 1.0 eV). This design may miss by another amount.", "this_stack": {"electron_barrier_ev": null, "hole_barrier_ev": null, "r2scan_gap_at_one_k_point_ev": 0.15}, "mean_of_all_stacks": {"electron_barrier_ev": null, "hole_barrier_ev": null, "percent_with_a_gap": 20.0}, "partly_crystallised": false, "strongest_bragg_peak_of_the_cations": 0.292, "mean_atom_of_the_channel_faces": {"bonds_to_insulator_anions": 2.0, "bonds_to_insulator_cations": 0.0, "bonds_along_the_face": 0.0, "share_with_under_four_bonds": 0.0}, "largest_force_left_ev_angstrom": 1.332, "quench_ps": 14.1, "structure_from_learned_potential": {"lattice_angstrom": [[10.88, 0.0, 0.0], [0.0, 10.88, 0.0], [0.0, 0.0, 30.869]], "sites_fractional": [["Si", 0.0302, 0.0146, 0.4445], ["Si", 0.2385, 0.2182, 0.4398], ["Si", 0.977, 0.4636, 0.4425], ["Si", 0.2769, 0.7695, 0.4458], ["Si", 0.4766, 0.9858, 0.4454], ["Si", 0.769, 0.2551, 0.4355], ["Si", 0.523, 0.5337, 0.4388], ["Si", 0.7474, 0.7193, 0.4425], ["Si", 0.1299, 0.369, 0.3989], ["Si", 0.3752, 0.1146, 0.3946], ["Si", 0.1308, 0.8708, 0.3996], ["Si", 0.3778, 0.6337, 0.3961], ["Si", 0.6216, 0.3735, 0.3977], ["Si", 0.8859, 0.1162, 0.3962], ["Si", 0.6323, 0.8763, 0.4033], ["Si", 0.8809, 0.6143, 0.3965], ["Si", 0.0032, 0.2499, 0.3526], ["Si", 0.2471, 0.9945, 0.3518], ["Si", 0.0021, 0.7489, 0.3544], ["Si", 0.2509, 0.5008, 0.3545], ["Si", 0.498, 0.2488, 0.3532], ["Si", 0.7506, 0.9971, 0.3544], ["Si", 0.5059, 0.7579, 0.3537], ["Si", 0.7485, 0.4968, 0.3524], ["Si", 0.125, 0.125, 0.3084], ["Si", 0.375, 0.375, 0.3084], ["Si", 0.125, 0.625, 0.3084], ["Si", 0.375, 0.875, 0.3084], ["Si", 0.625, 0.125, 0.3084], ["Si", 0.875, 0.375, 0.3084], ["Si", 0.625, 0.625, 0.3084], ["Si", 0.875, 0.875, 0.3084], ["Si", 0.0, 0.0, 0.2643], ["Si", 0.25, 0.25, 0.2643], ["Si", 0.0, 0.5, 0.2643], ["Si", 0.25, 0.75, 0.2643], ["Si", 0.5, 0.0, 0.2643], ["Si", 0.75, 0.25, 0.2643], ["Si", 0.5, 0.5, 0.2643], ["Si", 0.75, 0.75, 0.2643], ["Si", 0.125, 0.375, 0.2203], ["Si", 0.375, 0.125, 0.2203], ["Si", 0.125, 0.875, 0.2203], ["Si", 0.375, 0.625, 0.2203], ["Si", 0.625, 0.375, 0.2203], ["Si", 0.875, 0.125, 0.2203], ["Si", 0.625, 0.875, 0.2203], ["Si", 0.875, 0.625, 0.2203], ["Si", 0.0, 0.25, 0.1762], ["Si", 0.25, 0.0, 0.1762], ["Si", 0.0, 0.75, 0.1762], ["Si", 0.25, 0.5, 0.1762], ["Si", 0.5, 0.25, 0.1762], ["Si", 0.75, 0.0, 0.1762], ["Si", 0.5, 0.75, 0.1762], ["Si", 0.75, 0.5, 0.1762], ["Si", 0.125, 0.125, 0.1322], ["Si", 0.375, 0.375, 0.1322], ["Si", 0.125, 0.625, 0.1322], ["Si", 0.375, 0.875, 0.1322], ["Si", 0.625, 0.125, 0.1322], ["Si", 0.875, 0.375, 0.1322], ["Si", 0.625, 0.625, 0.1322], ["Si", 0.875, 0.875, 0.1322], ["Si", 0.9944, 0.0047, 0.088], ["Si", 0.2493, 0.2517, 0.0905], ["Si", 0.9982, 0.5013, 0.0874], ["Si", 0.2437, 0.7521, 0.0886], ["Si", 0.5019, 0.0021, 0.0875], ["Si", 0.7466, 0.2575, 0.0843], ["Si", 0.4964, 0.5086, 0.0865], ["Si", 0.7418, 0.7546, 0.0856], ["Si", 0.1252, 0.3697, 0.0455], ["Si", 0.3797, 0.137, 0.0469], ["Si", 0.1134, 0.8722, 0.0452], ["Si", 0.3705, 0.6397, 0.0424], ["Si", 0.6187, 0.3893, 0.0395], ["Si", 0.8791, 0.1324, 0.0403], ["Si", 0.6137, 0.8811, 0.0376], ["Si", 0.8743, 0.6299, 0.044], ["Si", 0.0489, 0.2153, 0.9974], ["Si", 0.2475, 0.0051, 0.0116], ["Si", 0.9653, 0.7773, 0.9972], ["Si", 0.2623, 0.4862, 0.0055], ["Si", 0.4695, 0.2817, 0.9968], ["Si", 0.764, 0.9945, 0.9977], ["Si", 0.4465, 0.7962, 0.9923], ["Si", 0.7621, 0.5051, 0.997], ["O", 0.0733, 0.8582, 0.7498], ["O", 0.4304, 0.1897, 0.7805], ["O", 0.0015, 0.6223, 0.7974], ["O", 0.3201, 0.2662, 0.4802], ["Al", 0.3882, 0.3842, 0.5088], ["Al", 0.7445, 0.5938, 0.9001], ["Al", 0.5092, 0.1521, 0.5345], ["O", 0.6468, 0.1208, 0.5631], ["O", 0.4358, 0.5071, 0.8032], ["O", 0.4998, 0.9473, 0.8013], ["Ga", 0.2773, 0.1691, 0.7539], ["Al", 0.8951, 0.3158, 0.686], ["O", 0.2058, 0.8578, 0.6705], ["Al", 0.0709, 0.7784, 0.9029], ["O", 0.938, 0.993, 0.6223], ["O", 0.0137, 0.4909, 0.4925], ["O", 0.1941, 0.8686, 0.9158], ["O", 0.6576, 0.3693, 0.8165], ["Ga", 0.2027, 0.7504, 0.5478], ["Ga", 0.7976, 0.3559, 0.8484], ["O", 0.4416, 0.0084, 0.8976], ["O", 0.9511, 0.3705, 0.8214], ["Al", 0.9909, 0.6559, 0.5983], ["Ga", 0.5834, 0.4964, 0.7738], ["Ga", 0.7776, 0.0014, 0.5918], ["O", 0.0567, 0.2657, 0.5589], ["O", 0.9971, 0.7304, 0.9492], ["Al", 0.4425, 0.179, 0.9012], ["O", 0.6741, 0.8135, 0.7148], ["O", 0.6795, 0.0058, 0.6414], ["O", 0.8699, 0.3596, 0.4497], ["O", 0.6356, 0.6236, 0.4545], ["O", 0.6527, 0.3905, 0.6172], ["O", 0.7332, 0.5954, 0.9566], ["O", 0.8246, 0.743, 0.4866], ["Al", 0.5955, 0.3449, 0.6697], ["O", 0.3972, 0.707, 0.653], ["O", 0.6687, 0.5694, 0.5632], ["O", 0.2373, 0.357, 0.6243], ["O", 0.8376, 0.3826, 0.9804], ["O", 0.0312, 0.2711, 0.9441], ["O", 0.7162, 0.9476, 0.8706], ["Al", 0.7048, 0.9528, 0.6952], ["Al", 0.7048, 0.7273, 0.5719], ["Al", 0.3392, 0.5963, 0.7669], ["O", 0.9746, 0.0507, 0.7967], ["O", 0.1857, 0.5392, 0.9645], ["Al", 0.5489, 0.2408, 0.821], ["O", 0.6071, 0.3761, 0.7315], ["Ga", 0.9694, 0.0609, 0.6746], ["Al", 0.9304, 0.9343, 0.7598], ["O", 0.0304, 0.5041, 0.5811], ["O", 0.8764, 0.2599, 0.7448], ["Al", 0.9736, 0.5567, 0.6901], ["O", 0.0297, 0.7644, 0.5562], ["O", 0.4242, 0.2944, 0.858], ["O", 0.3794, 0.8748, 0.4574], ["Al", 0.8453, 0.6695, 0.7976], ["Al", 0.8805, 0.3349, 0.9303], ["Al", 0.7132, 0.2523, 0.7417], ["O", 0.8961, 0.6634, 0.7225], ["Al", 0.8343, 0.8515, 0.8517], ["Al", 0.0691, 0.0124, 0.8427], ["O", 0.0991, 0.6259, 0.8784], ["O", 0.8186, 0.6906, 0.8576], ["O", 0.2296, 0.6386, 0.5948], ["O", 0.8316, 0.6713, 0.6077], ["Al", 0.1933, 0.4825, 0.5889], ["O", 0.1327, 0.1211, 0.4579], ["O", 0.5997, 0.5948, 0.8798], ["Ga", 0.2215, 0.6965, 0.6601], ["Al", 0.4922, 0.602, 0.6801], ["O", 0.7972, 0.3501, 0.5442], ["O", 0.3076, 0.8627, 0.5747], ["O", 0.2724, 0.7347, 0.788], ["O", 0.8446, 0.8352, 0.7938], ["O", 0.7245, 0.0575, 0.9522], ["Al", 0.1841, 0.942, 0.7161], ["O", 0.4772, 0.2257, 0.6573], ["O", 0.5662, 0.0373, 0.7094], ["O", 0.1466, 0.2557, 0.7768], ["O", 0.2131, 0.6037, 0.7218], ["O", 0.2299, 0.9758, 0.8392], ["O", 0.225, 0.7176, 0.4917], ["O", 0.209, 0.4835, 0.7943], ["Ga", 0.0684, 0.5004, 0.8342], ["Al", 0.7164, 0.0998, 0.899], ["Al", 0.3, 0.0167, 0.593], ["O", 0.6549, 0.5964, 0.6745], ["Ga", 0.1156, 0.6998, 0.7621], ["O", 0.6529, 0.1503, 0.7807], ["O", 0.4196, 0.9799, 0.6309], ["Al", 0.3499, 0.3326, 0.6639], ["O", 0.3055, 0.9992, 0.7495], ["Ga", 0.3423, 0.8765, 0.8085], ["O", 0.1631, 0.0969, 0.5995], ["O", 0.1742, 0.3964, 0.8793], ["Ga", 0.2258, 0.2482, 0.5714], ["O", 0.5911, 0.1539, 0.8684], ["O", 0.8801, 0.1069, 0.5576], ["O", 0.9642, 0.2172, 0.6479], ["O", 0.2726, 0.1514, 0.9093], ["O", 0.4466, 0.506, 0.4822], ["Al", 0.1413, 0.2409, 0.8995], ["O", 0.502, 0.0579, 0.4897], ["O", 0.7169, 0.6026, 0.7717], ["O", 0.9842, 0.9498, 0.4889], ["O", 0.1496, 0.1042, 0.9869], ["O", 0.5256, 0.3223, 0.5348], ["Al", 0.5211, 0.0626, 0.7627], ["O", 0.8649, 0.464, 0.6626], ["Al", 0.2817, 0.9855, 0.897], ["O", 0.4569, 0.4517, 0.6651], ["O", 0.9863, 0.8866, 0.8675], ["O", 0.4753, 0.6116, 0.736], ["O", 0.1008, 0.0759, 0.7097], ["Al", 0.9147, 0.8368, 0.5197], ["O", 0.0572, 0.6431, 0.6519], ["Ga", 0.3456, 0.4359, 0.8466], ["O", 0.3472, 0.5601, 0.8885], ["O", 0.8651, 0.8867, 0.988], ["O", 0.5741, 0.7902, 0.5928], ["Al", 0.6474, 0.4112, 0.5597], ["O", 0.366, 0.1425, 0.5635], ["O", 0.4727, 0.7385, 0.9454], ["Al", 0.4338, 0.8199, 0.6127], ["O", 0.3481, 0.9138, 0.9862], ["O", 0.8526, 0.996, 0.7145], ["Al", 0.2009, 0.539, 0.9105], ["Al", 0.4684, 0.6709, 0.8939], ["O", 0.2712, 0.4073, 0.5468], ["O", 0.362, 0.3853, 0.9866], ["O", 0.5057, 0.2277, 0.9499], ["Al", 0.5322, 0.0738, 0.654], ["O", 0.7242, 0.1867, 0.4791], ["O", 0.4388, 0.7934, 0.8565], ["Ga", 0.7438, 0.5337, 0.6271], ["Ga", 0.9866, 0.2227, 0.7898], ["Al", 0.0013, 0.1393, 0.5948], ["O", 0.0343, 0.4207, 0.7134], ["Ga", 0.5452, 0.928, 0.8596], ["Al", 0.7673, 0.1912, 0.5323], ["O", 0.8147, 0.2291, 0.8917], ["O", 0.2842, 0.3119, 0.7155], ["O", 0.7314, 0.2515, 0.6838], ["O", 0.0569, 0.1583, 0.863], ["Ga", 0.965, 0.3993, 0.5386], ["Al", 0.1664, 0.3954, 0.7441], ["O", 0.843, 0.4603, 0.8935], ["O", 0.7891, 0.8635, 0.5564], ["Al", 0.7347, 0.6719, 0.7176]]}, "structure_after_r2scan": {"lattice_angstrom": [[10.88, 0.0, 0.0], [0.0, 10.88, 0.0], [0.0, 0.0, 30.869]], "sites_fractional": [["Si", 0.0253, 0.0137, 0.443], ["Si", 0.2341, 0.215, 0.4389], ["Si", 0.9748, 0.4619, 0.4418], ["Si", 0.2737, 0.7682, 0.4441], ["Si", 0.4738, 0.9822, 0.4443], ["Si", 0.7677, 0.2545, 0.4345], ["Si", 0.5197, 0.5313, 0.4379], ["Si", 0.7424, 0.7171, 0.4422], ["Si", 0.1287, 0.3687, 0.3991], ["Si", 0.3738, 0.1134, 0.3947], ["Si", 0.1278, 0.87, 0.3992], ["Si", 0.3757, 0.632, 0.3957], ["Si", 0.6196, 0.3721, 0.3978], ["Si", 0.8836, 0.1163, 0.3954], ["Si", 0.6308, 0.8755, 0.4037], ["Si", 0.879, 0.6141, 0.3971], ["Si", 0.0026, 0.2496, 0.3522], ["Si", 0.2461, 0.9937, 0.3515], ["Si", 0.0003, 0.7475, 0.354], ["Si", 0.2498, 0.4996, 0.3539], ["Si", 0.4968, 0.2475, 0.3529], ["Si", 0.7489, 0.9961, 0.354], ["Si", 0.5048, 0.757, 0.3536], ["Si", 0.7474, 0.4959, 0.3525], ["Si", 0.125, 0.125, 0.3084], ["Si", 0.375, 0.375, 0.3084], ["Si", 0.125, 0.625, 0.3084], ["Si", 0.375, 0.875, 0.3084], ["Si", 0.625, 0.125, 0.3084], ["Si", 0.875, 0.375, 0.3084], ["Si", 0.625, 0.625, 0.3084], ["Si", 0.875, 0.875, 0.3084], ["Si", 0.0, 0.0, 0.2643], ["Si", 0.25, 0.25, 0.2643], ["Si", 0.0, 0.5, 0.2643], ["Si", 0.25, 0.75, 0.2643], ["Si", 0.5, 0.0, 0.2643], ["Si", 0.75, 0.25, 0.2643], ["Si", 0.5, 0.5, 0.2643], ["Si", 0.75, 0.75, 0.2643], ["Si", 0.125, 0.375, 0.2203], ["Si", 0.375, 0.125, 0.2203], ["Si", 0.125, 0.875, 0.2203], ["Si", 0.375, 0.625, 0.2203], ["Si", 0.625, 0.375, 0.2203], ["Si", 0.875, 0.125, 0.2203], ["Si", 0.625, 0.875, 0.2203], ["Si", 0.875, 0.625, 0.2203], ["Si", 0.0, 0.25, 0.1762], ["Si", 0.25, 0.0, 0.1762], ["Si", 0.0, 0.75, 0.1762], ["Si", 0.25, 0.5, 0.1762], ["Si", 0.5, 0.25, 0.1762], ["Si", 0.75, 0.0, 0.1762], ["Si", 0.5, 0.75, 0.1762], ["Si", 0.75, 0.5, 0.1762], ["Si", 0.125, 0.125, 0.1322], ["Si", 0.375, 0.375, 0.1322], ["Si", 0.125, 0.625, 0.1322], ["Si", 0.375, 0.875, 0.1322], ["Si", 0.625, 0.125, 0.1322], ["Si", 0.875, 0.375, 0.1322], ["Si", 0.625, 0.625, 0.1322], ["Si", 0.875, 0.875, 0.1322], ["Si", 0.9956, 0.0029, 0.0878], ["Si", 0.2493, 0.2512, 0.0906], ["Si", 0.9987, 0.4997, 0.087], ["Si", 0.2441, 0.7505, 0.0885], ["Si", 0.5017, 0.0031, 0.0881], ["Si", 0.748, 0.2565, 0.0842], ["Si", 0.4965, 0.5074, 0.0864], ["Si", 0.7435, 0.7526, 0.0857], ["Si", 0.1253, 0.367, 0.0447], ["Si", 0.3785, 0.1356, 0.0471], ["Si", 0.1125, 0.8683, 0.0449], ["Si", 0.3691, 0.6365, 0.0419], ["Si", 0.6178, 0.386, 0.0393], ["Si", 0.8792, 0.13, 0.0397], ["Si", 0.6159, 0.8819, 0.0392], ["Si", 0.8731, 0.6258, 0.0428], ["Si", 0.05, 0.2093, 0.9974], ["Si", 0.2475, 0.0019, 0.0126], ["Si", 0.9652, 0.7725, 0.997], ["Si", 0.2628, 0.4812, 0.0044], ["Si", 0.4689, 0.2781, 0.9975], ["Si", 0.7663, 0.9893, 0.9979], ["Si", 0.4503, 0.7985, 0.9963], ["Si", 0.759, 0.5011, 0.996], ["O", 0.0774, 0.8527, 0.7495], ["O", 0.4199, 0.1876, 0.7838], ["O", 0.9998, 0.6143, 0.7971], ["O", 0.3123, 0.2629, 0.4806], ["Al", 0.3819, 0.3824, 0.5077], ["Al", 0.7366, 0.578, 0.8982], ["Al", 0.5029, 0.1491, 0.5332], ["O", 0.641, 0.1185, 0.5622], ["O", 0.4344, 0.4981, 0.8049], ["O", 0.4817, 0.9396, 0.8016], ["Ga", 0.2744, 0.1774, 0.7533], ["Al", 0.8852, 0.3133, 0.6853], ["O", 0.2005, 0.8608, 0.6681], ["Al", 0.0714, 0.768, 0.9029], ["O", 0.9306, 0.9915, 0.6221], ["O", 0.0119, 0.4905, 0.4923], ["O", 0.1948, 0.8591, 0.9151], ["O", 0.6573, 0.3537, 0.8149], ["Ga", 0.1938, 0.7472, 0.5459], ["Ga", 0.7986, 0.3454, 0.8467], ["O", 0.4365, 0.9997, 0.8981], ["O", 0.9506, 0.3623, 0.8197], ["Al", 0.9823, 0.6565, 0.5974], ["Ga", 0.5747, 0.4847, 0.7711], ["Ga", 0.7709, 0.0005, 0.5915], ["O", 0.0498, 0.2662, 0.5588], ["O", 0.9965, 0.7225, 0.9489], ["Al", 0.4435, 0.1681, 0.9036], ["O", 0.662, 0.8078, 0.7149], ["O", 0.6725, 0.0003, 0.6412], ["O", 0.8682, 0.3576, 0.4509], ["O", 0.6312, 0.6212, 0.4544], ["O", 0.6456, 0.3847, 0.6162], ["O", 0.7282, 0.5883, 0.9542], ["O", 0.8133, 0.7398, 0.4881], ["Al", 0.5882, 0.3377, 0.6681], ["O", 0.388, 0.7025, 0.6515], ["O", 0.6636, 0.5646, 0.5635], ["O", 0.2278, 0.3545, 0.6231], ["O", 0.8345, 0.3786, 0.9789], ["O", 0.0279, 0.2606, 0.9431], ["O", 0.7204, 0.9339, 0.8698], ["Al", 0.6943, 0.9475, 0.6956], ["Al", 0.6983, 0.7254, 0.57], ["Al", 0.3296, 0.5791, 0.7676], ["O", 0.9702, 0.0404, 0.7965], ["O", 0.1827, 0.5308, 0.9635], ["Al", 0.5499, 0.2233, 0.8202], ["O", 0.5975, 0.364, 0.7301], ["Ga", 0.9587, 0.0572, 0.6747], ["Al", 0.9307, 0.9256, 0.7584], ["O", 0.0192, 0.5031, 0.5809], ["O", 0.8668, 0.2503, 0.7447], ["Al", 0.9614, 0.5556, 0.689], ["O", 0.0212, 0.7634, 0.5549], ["O", 0.4469, 0.2911, 0.8631], ["O", 0.3761, 0.8723, 0.4571], ["Al", 0.8434, 0.6573, 0.7911], ["Al", 0.8774, 0.3244, 0.9299], ["Al", 0.7031, 0.2386, 0.7408], ["O", 0.8813, 0.6542, 0.7246], ["Al", 0.833, 0.8331, 0.85], ["Al", 0.0666, 0.9993, 0.842], ["O", 0.1022, 0.6196, 0.8766], ["O", 0.8019, 0.6744, 0.8543], ["O", 0.2154, 0.6366, 0.5943], ["O", 0.8228, 0.6712, 0.6073], ["Al", 0.1823, 0.4795, 0.5877], ["O", 0.1277, 0.1193, 0.4576], ["O", 0.5813, 0.5626, 0.8825], ["Ga", 0.2107, 0.6979, 0.6601], ["Al", 0.4799, 0.5953, 0.6785], ["O", 0.7902, 0.3466, 0.5434], ["O", 0.2985, 0.8584, 0.5733], ["O", 0.2718, 0.7199, 0.7907], ["O", 0.8458, 0.8235, 0.7921], ["O", 0.7259, 0.0497, 0.9517], ["Al", 0.1842, 0.9441, 0.7143], ["O", 0.4686, 0.2189, 0.6563], ["O", 0.5552, 0.0309, 0.7081], ["O", 0.136, 0.2519, 0.7738], ["O", 0.2067, 0.6125, 0.7183], ["O", 0.2281, 0.9609, 0.8395], ["O", 0.2192, 0.7153, 0.49], ["O", 0.1961, 0.4834, 0.7857], ["Ga", 0.0751, 0.4896, 0.8324], ["Al", 0.7226, 0.0851, 0.8983], ["Al", 0.2917, 0.0125, 0.5916], ["O", 0.6425, 0.5926, 0.6731], ["Ga", 0.1163, 0.6935, 0.7629], ["O", 0.636, 0.1347, 0.7778], ["O", 0.4133, 0.9745, 0.6285], ["Al", 0.3424, 0.3276, 0.6615], ["O", 0.3149, 0.0172, 0.7395], ["Ga", 0.3439, 0.8467, 0.8188], ["O", 0.1565, 0.0955, 0.5985], ["O", 0.1658, 0.3896, 0.8785], ["Ga", 0.2196, 0.2457, 0.569], ["O", 0.5923, 0.1265, 0.8662], ["O", 0.8745, 0.1061, 0.5577], ["O", 0.958, 0.2142, 0.6482], ["O", 0.2724, 0.1488, 0.908], ["O", 0.4431, 0.5033, 0.4816], ["Al", 0.1383, 0.2356, 0.8982], ["O", 0.499, 0.0536, 0.4892], ["O", 0.7042, 0.5937, 0.7702], ["O", 0.9751, 0.9488, 0.4871], ["O", 0.1505, 0.0988, 0.9858], ["O", 0.5185, 0.3187, 0.5341], ["Al", 0.4895, 0.0504, 0.7598], ["O", 0.8517, 0.4626, 0.6622], ["Al", 0.2767, 0.9827, 0.8987], ["O", 0.4503, 0.4448, 0.6629], ["O", 0.9848, 0.8713, 0.8662], ["O", 0.4621, 0.5936, 0.7348], ["O", 0.0858, 0.068, 0.7113], ["Al", 0.9065, 0.8373, 0.5185], ["O", 0.043, 0.6471, 0.6519], ["Ga", 0.4304, 0.4529, 0.8614], ["O", 0.3489, 0.5644, 0.8944], ["O", 0.8655, 0.8814, 0.9862], ["O", 0.5648, 0.7828, 0.5907], ["Al", 0.6406, 0.4061, 0.5588], ["O", 0.3593, 0.1386, 0.5626], ["O", 0.4878, 0.7441, 0.9494], ["Al", 0.4249, 0.8144, 0.6107], ["O", 0.3488, 0.912, 0.9862], ["O", 0.8447, 0.9848, 0.7143], ["Al", 0.1971, 0.5267, 0.9094], ["Al", 0.4729, 0.6719, 0.901], ["O", 0.2654, 0.4064, 0.5462], ["O", 0.3643, 0.3828, 0.984], ["O", 0.5087, 0.2199, 0.9511], ["Al", 0.524, 0.0669, 0.6528], ["O", 0.7219, 0.1834, 0.4778], ["O", 0.4564, 0.7839, 0.8596], ["Ga", 0.7331, 0.5318, 0.6251], ["Ga", 0.9804, 0.2118, 0.7889], ["Al", 0.9953, 0.1385, 0.5947], ["O", 0.0211, 0.4174, 0.7108], ["Ga", 0.5479, 0.9361, 0.8584], ["Al", 0.7621, 0.1873, 0.5309], ["O", 0.8129, 0.2187, 0.8899], ["O", 0.2761, 0.3132, 0.7135], ["O", 0.7245, 0.245, 0.6828], ["O", 0.0589, 0.1464, 0.8617], ["Ga", 0.9568, 0.3983, 0.5371], ["Al", 0.1519, 0.3885, 0.7408], ["O", 0.836, 0.4476, 0.8923], ["O", 0.7824, 0.8634, 0.5563], ["Al", 0.7191, 0.6654, 0.7167]]}, "definitions": "The barrier for holes is the channel's valence edge less the insulator's, and that for electrons is the insulator's conduction edge less the channel's. By our own rule, the glass's valence edge passes over one filled level for every 20 anions, which in oxides usually puts it 0.2 to 0.7 eV under the highest, and with nitrogen can put it further. Its conduction edge passes over up to as many empty levels that are spread over fewer than ten atoms.", "run_times": ["r²SCAN and HSE06 on the channel's crystal in our DFT code (8 atoms): 26 s on 16 vCPUs (Intel Xeon).", "melt, quench and vibrations of the glass with PET-MAD, 6 runs (125 atoms): 1,809 to 3,033 s each on 4 vCPUs (AMD EPYC, Intel Xeon).", "r²SCAN relaxation of the glass in our DFT code, 6 runs (125 atoms): 130 to 569 s each on 16 vCPUs (AMD EPYC).", "levels of the glass in our DFT code, once with HSE06 and twice with dielectric-dependent PBE0, 6 runs (125 atoms): 205 to 572 s each on 16 vCPUs (AMD EPYC, Intel Xeon).", "melt and quench of the insulator on the channel with PET-MAD, 10 runs (239 atoms): 629 to 1,143 s each on 16 vCPUs (AMD EPYC, Intel Xeon).", "r²SCAN relaxation of the stack in our DFT code, 10 runs (239 atoms): 97 to 229 s each on 16 vCPUs (Intel Xeon)."]}